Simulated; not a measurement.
{"formula": "LiCu3HfS4", "space_group": "P-43m", "property": "refractive index and optical absorption", "method": {"name": "r²SCAN by independent particles, moved to HSE06's gap, without excitons, local fields, phonons or spin–orbit coupling", "program": "dft", "known_error": "In our tests on 54 crystals with direct gaps over 1.2 eV, it missed the refractive index measured below the gap by 3% on average, while Abbe numbers were about a quarter too high, and absorption near the edge was often only half the measured."}, "notes": ["The onsets share the error of HSE06's gap. In our tests on nine compounds of Cu with an early transition metal, HSE06 was usually too wide, by 0.3 eV on average, and in two such oxides of Ag it was within 0.25.", "The remaining notes are on the crystal's structure and ground state.", "r²SCAN puts Cu's and Ag's filled d levels too high, so such a compound's gap is typically 0.6 to 1.1 eV too narrow, and can close."], "values": {"refractive_index_at_long_wavelengths": 2.38, "electronic_permittivity": 5.67, "refractive_index_at_589_nm": 2.51, "abbe_number": 14, "onset_of_direct_absorption_at_1_per_μm_eV": 3.27, "onset_above_band_gap_eV": 0.11, "onset_of_direct_absorption_at_10_per_μm_eV": 3.98, "direct_absorption_at_589_nm_per_μm": 0, "efficiency_of_an_ideal_solar_cell_0.5_μm_thick_by_direct_absorption_percent": 2.3}, "structure": {"cell": {"a": 5.578}, "sites": [["Li", "1a", 0, 0, 0], ["Cu", "3c", 0, 0.5, 0.5], ["Hf", "1b", 0.5, 0.5, 0.5], ["S", "4e", 0.2543, 0.2543, 0.2543]], "relaxed_in": "r²SCAN", "starting_structure": "a calculated one from the Open Quantum Materials Database"}, "ground_state": {"method": "r²SCAN", "program": "dft", "energy_above_hull_meV_per_atom": 50, "magnetic_order": "none"}, "notes_on_the_results": {"notes": ["Every transition is moved up by 1.02 eV, which makes the least direct gap 3.26 eV, as in HSE06. The band gap in HSE06 is 3.16 eV, and without phonons nothing is absorbed between the two.", "The transition across r²SCAN's least direct gap, at Γ, is allowed: its Kane energy 2|p|²/m is 3.09 eV, as a mean over polarisations. That is summed over the 3 transitions within about 0.03 eV of the lowest.", "Up to 10 eV, the mean ε₂, smoothed by 0.1 eV, has peaks of 9.8 at 4.8 eV, 8.9 at 7.5 eV and 6.8 at 8.9 eV.", "Sunlight (AM1.5G) offers 1.2 mA/cm² above the band gap of 3.16 eV, of which a film 500 nm thick on a mirror, with no reflection at its front, absorbs 0.9 by direct transitions. With only the radiative loss of a perfect absorber with that gap, a film's efficiency would be 2.3%."]}, "run_times": {"this_property": ["HSE06 single point with band energies (9 atoms, 54 k-points, bands at 3 k-points): 21 s on 16 vCPUs (Intel Xeon).", "r²SCAN single point with independent-particle optics (9 atoms, 5×5×5 k-mesh, 95 bands, k·p interpolation between the k-points): 27 s on 4 vCPUs (AMD EPYC).", "r²SCAN single point with independent-particle optics (9 atoms, 5×5×5 k-mesh, 1 k-point for the optics, 20 empty bands): 16 s on 4 vCPUs (Intel Xeon).", "Together these used 8.5 vCPU-minutes."]}}